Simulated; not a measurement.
{"material": "amorphous Hf₀.₅Si₀.₅O₁.₇₁N₀.₁₉ on 4H-SiC", "family": "amorphous insulators on GaN and silicon carbide", "design": {"channel": "4H-SiC", "host": "Hf", "guest": "Si", "share": 0.5, "nitrogen": 0.1}, "what": "one periodic stack of amorphous Hf₀.₅Si₀.₅O₁.₇₁N₀.₁₉ and 4H-SiC(0001), with two interfaces", "formula": "Hf18C120H24N8O72Si138", "method": "Quenched from the melt with the learned potential PET-MAD, and partly relaxed in r²SCAN with the channel's inner planes held. The barriers use this stack's line-up, HSE06 edges for the channel, and dielectric-dependent PBE0 edges for the vibrating glass. The channel is two mirrored halves, whose backs are capped with hydrogen and face each other across a gap.", "check_against_measurements": {"summary": "Barriers for holes were compared with 18 photoemission values from three groups, mostly of simple oxides on GaN. A change of insulator within one group's values was 0.63 eV off, against 1.03 eV for predicting no change, but among the metal oxides alone it was hardly better than predicting no change. Barriers for electrons failed the same check (1.6 eV off, no better than no change), and oxynitrides, the interface's own dipole and the other properties are unchecked.", "properties": {"barrier for holes": {"bar": "missed, with an error in a change of 0.63 eV, where 0.5 was allowed and predicting no change gives 1.03", "least_change_taken_as_resolved": "0.65 eV"}}, "failed": {"barrier for electrons": "an error in a change of 1.63 eV, against a bar of 0.50 and 1.60 for predicting no change"}}, "known_limit": "Against 12 measured cases on GaN and SiC, ten of this method's conduction edges were within about 0.8 eV, as often high as low. MgO's was about 3 eV too low, and that of an oxide of Al and Ti 1.5 eV too high. So a change in the barrier for electrons between insulators was no better than predicting none.", "caveats": ["By our own rule, a cell is partly crystallised if its cations' strongest Bragg peak is over half a perfect crystal's. Glassy ones have 0.15 to 0.4 of it, and some lie between.", "The hybrid's gaps of these glasses can miss those of real films by about 2 eV either way. Silica's is 9.9 eV against a measured 8.9 (Afanas'ev and Stesmans, 2000), and MgO's barriers on GaN are 2.3 eV for holes and 0.1 for electrons, against a measured 1.2 and 2.8 (Supardan and colleagues, 2019)."], "against_photoemission": "This very pair wasn't compared. In the check's Al₂Hf₂O₇ on 4H-SiC, the insulator's conduction edge over the channel's valence edge is 0.24 eV below one group's measured value, and the barrier for holes is 1.01 eV above one group's measured value. In the check's HfO₂ on 4H-SiC, the insulator's conduction edge over the channel's valence edge is 0.23 eV above one group's measured value, and the barrier for holes is 0.57 eV above one group's measured value. In the check's SiO₂ on 4H-SiC, the insulator's conduction edge over the channel's valence edge is 0.13 eV above one group's measured value, and the barrier for holes is 0.88 eV above one group's measured value. Nitrogen moves the valence edge, and this design may miss by another amount.", "quench_ps": 13.8, "partly_crystallised": false, "strongest_bragg_peak_of_the_cations": 0.228, "barriers_ev": {"electrons": 1.14, "holes": 2.075}, "r2scan_gap_at_one_k_point_ev": 2.911, "largest_force_left_ev_angstrom": 0.09, "structure_from_learned_potential": {"lattice_angstrom": [[9.228, 5.328, 0.0], [-9.228, 5.328, 0.0], [0.0, 0.0, 45.987]], "sites_fractional": [["Si", 0.0018, 0.5027, 0.5956], ["Si", 0.166, 0.8337, 0.5975], ["Si", 0.0012, 0.0065, 0.5953], ["Si", 0.17, 0.3394, 0.5928], ["Si", 0.3357, 0.6766, 0.5975], ["Si", 0.3318, 0.1733, 0.5977], ["Si", 0.504, 0.5052, 0.5959], ["Si", 0.67, 0.838, 0.5978], ["Si", 0.4988, 0.0033, 0.5941], ["Si", 0.6628, 0.3313, 0.5995], ["Si", 0.8377, 0.6677, 0.5966], ["Si", 0.835, 0.1713, 0.5936], ["C", 0.1687, 0.6701, 0.5821], ["C", 0.3311, 0.0042, 0.5829], ["C", 0.1681, 0.1701, 0.5812], ["C", 0.3374, 0.5089, 0.5833], ["C", 0.503, 0.8372, 0.5826], ["C", 0.5, 0.3352, 0.5831], ["C", 0.6716, 0.672, 0.583], ["C", 0.8335, 0.0025, 0.5818], ["C", 0.6667, 0.1697, 0.5829], ["C", 0.831, 0.4983, 0.583], ["C", 0.0015, 0.8374, 0.5837], ["C", 0.0015, 0.3372, 0.5807], ["Si", 0.1673, 0.6674, 0.5414], ["Si", 0.3323, 0.0007, 0.5416], ["Si", 0.1672, 0.1668, 0.5407], ["Si", 0.3342, 0.5023, 0.5414], ["Si", 0.5004, 0.8335, 0.5414], ["Si", 0.5002, 0.3334, 0.5419], ["Si", 0.6679, 0.6677, 0.5417], ["Si", 0.8329, 0.9998, 0.541], ["Si", 0.6665, 0.1677, 0.5413], ["Si", 0.8321, 0.4993, 0.5418], ["Si", 0.0003, 0.8338, 0.5417], ["Si", 0.0001, 0.3341, 0.5404], ["C", 0.1667, 0.5, 0.5276], ["C", 0.3333, 0.8333, 0.5276], ["C", 0.1667, 1.0, 0.5276], ["C", 0.3333, 0.3333, 0.5276], ["C", 0.5, 0.6667, 0.5276], ["C", 0.5, 0.1667, 0.5276], ["C", 0.6667, 0.5, 0.5276], ["C", 0.8333, 0.8333, 0.5276], ["C", 0.6667, 1.0, 0.5276], ["C", 0.8333, 0.3333, 0.5276], ["C", 0.0, 0.6667, 0.5276], ["C", 0.0, 0.1667, 0.5276], ["Si", 0.1667, 0.5, 0.4864], ["Si", 0.3333, 0.8333, 0.4864], ["Si", 0.1667, 1.0, 0.4864], ["Si", 0.3333, 0.3333, 0.4864], ["Si", 0.5, 0.6667, 0.4864], ["Si", 0.5, 0.1667, 0.4864], ["Si", 0.6667, 0.5, 0.4864], ["Si", 0.8333, 0.8333, 0.4864], ["Si", 0.6667, 1.0, 0.4864], ["Si", 0.8333, 0.3333, 0.4864], ["Si", 0.0, 0.6667, 0.4864], ["Si", 0.0, 0.1667, 0.4864], ["C", 0.1667, 0.6667, 0.4727], ["C", 0.3333, 0.0, 0.4727], ["C", 0.1667, 0.1667, 0.4727], ["C", 0.3333, 0.5, 0.4727], ["C", 0.5, 0.8333, 0.4727], ["C", 0.5, 0.3333, 0.4727], ["C", 0.6667, 0.6667, 0.4727], ["C", 0.8333, 0.0, 0.4727], ["C", 0.6667, 0.1667, 0.4727], ["C", 0.8333, 0.5, 0.4727], ["C", 0.0, 0.8333, 0.4727], ["C", 0.0, 0.3333, 0.4727], ["Si", 0.1667, 0.6667, 0.4316], ["Si", 0.3333, 0.0, 0.4316], ["Si", 0.1667, 0.1667, 0.4316], ["Si", 0.3333, 0.5, 0.4316], ["Si", 0.5, 0.8333, 0.4316], ["Si", 0.5, 0.3333, 0.4316], ["Si", 0.6667, 0.6667, 0.4316], ["Si", 0.8333, 0.0, 0.4316], ["Si", 0.6667, 0.1667, 0.4316], ["Si", 0.8333, 0.5, 0.4316], ["Si", 0.0, 0.8333, 0.4316], ["Si", 0.0, 0.3333, 0.4316], ["C", 1.0, 0.5, 0.4181], ["C", 0.1667, 0.8333, 0.4181], ["C", 0.0, 0.0, 0.4181], ["C", 0.1667, 0.3333, 0.4181], ["C", 0.3333, 0.6667, 0.4181], ["C", 0.3333, 0.1667, 0.4181], ["C", 0.5, 0.5, 0.4181], ["C", 0.6667, 0.8333, 0.4181], ["C", 0.5, 1.0, 0.4181], ["C", 0.6667, 0.3333, 0.4181], ["C", 0.8333, 0.6667, 0.4181], ["C", 0.8333, 0.1667, 0.4181], ["Si", 1.0, 0.5, 0.3769], ["Si", 0.1667, 0.8333, 0.3769], ["Si", 0.0, 0.0, 0.3769], ["Si", 0.1667, 0.3333, 0.3769], ["Si", 0.3333, 0.6667, 0.3769], ["Si", 0.3333, 0.1667, 0.3769], ["Si", 0.5, 0.5, 0.3769], ["Si", 0.6667, 0.8333, 0.3769], ["Si", 0.5, 1.0, 0.3769], ["Si", 0.6667, 0.3333, 0.3769], ["Si", 0.8333, 0.6667, 0.3769], ["Si", 0.8333, 0.1667, 0.3769], ["C", 0.1667, 0.6667, 0.3632], ["C", 0.3333, 0.0, 0.3632], ["C", 0.1667, 0.1667, 0.3632], ["C", 0.3333, 0.5, 0.3632], ["C", 0.5, 0.8333, 0.3632], ["C", 0.5, 0.3333, 0.3632], ["C", 0.6667, 0.6667, 0.3632], ["C", 0.8333, 0.0, 0.3632], ["C", 0.6667, 0.1667, 0.3632], ["C", 0.8333, 0.5, 0.3632], ["C", 0.0, 0.8333, 0.3632], ["C", 0.0, 0.3333, 0.3632], ["H", 0.1667, 0.6667, 0.3399], ["H", 0.3333, 0.0, 0.3399], ["H", 0.1667, 0.1667, 0.3399], ["H", 0.3333, 0.5, 0.3399], ["H", 0.5, 0.8333, 0.3399], ["H", 0.5, 0.3333, 0.3399], ["H", 0.6667, 0.6667, 0.3399], ["H", 0.8333, 0.0, 0.3399], ["H", 0.6667, 0.1667, 0.3399], ["H", 0.8333, 0.5, 0.3399], ["H", 0.0, 0.8333, 0.3399], ["H", 0.0, 0.3333, 0.3399], ["Si", 0.9996, 0.4992, 0.9999], ["Si", 0.1689, 0.8331, 0.0009], ["Si", 0.0074, 0.0056, 0.9993], ["Si", 0.1669, 0.3351, 0.0014], ["Si", 0.3354, 0.6687, 0.999], ["Si", 0.3355, 0.1716, 1.0], ["Si", 0.5032, 0.5045, 0.9986], ["Si", 0.6676, 0.8398, 0.9968], ["Si", 0.5023, 0.0043, 0.9995], ["Si", 0.6679, 0.3344, 0.0013], ["Si", 0.8377, 0.6694, 0.0007], ["Si", 0.8342, 0.1699, 0.0], ["C", 0.1683, 0.6657, 0.0133], ["C", 0.3355, 0.0039, 0.013], ["C", 0.1686, 0.1686, 0.0144], ["C", 0.3357, 0.5022, 0.0131], ["C", 0.5014, 0.8361, 0.0128], ["C", 0.5011, 0.3372, 0.0132], ["C", 0.6693, 0.672, 0.0119], ["C", 0.837, 0.002, 0.0117], ["C", 0.6681, 0.1682, 0.0143], ["C", 0.835, 0.5025, 0.0145], ["C", 0.0024, 0.8376, 0.0134], ["C", 0.0005, 0.3343, 0.0138], ["Si", 0.1671, 0.6662, 0.0545], ["Si", 0.3341, 0.0009, 0.0545], ["Si", 0.1666, 0.1665, 0.0551], ["Si", 0.3341, 0.5006, 0.0545], ["Si", 0.5004, 0.8337, 0.0542], ["Si", 0.4999, 0.3342, 0.0546], ["Si", 0.6668, 0.6678, 0.054], ["Si", 0.8338, 0.9998, 0.054], ["Si", 0.6669, 0.1667, 0.0549], ["Si", 0.8337, 0.5005, 0.055], ["Si", 0.0001, 0.8344, 0.0548], ["Si", 0.9998, 0.3335, 0.0549], ["C", 0.1667, 0.5, 0.0683], ["C", 0.3333, 0.8333, 0.0683], ["C", 0.1667, 1.0, 0.0683], ["C", 0.3333, 0.3333, 0.0683], ["C", 0.5, 0.6667, 0.0683], ["C", 0.5, 0.1667, 0.0683], ["C", 0.6667, 0.5, 0.0683], ["C", 0.8333, 0.8333, 0.0683], ["C", 0.6667, 1.0, 0.0683], ["C", 0.8333, 0.3333, 0.0683], ["C", 0.0, 0.6667, 0.0683], ["C", 0.0, 0.1667, 0.0683], ["Si", 0.1667, 0.5, 0.1095], ["Si", 0.3333, 0.8333, 0.1095], ["Si", 0.1667, 1.0, 0.1095], ["Si", 0.3333, 0.3333, 0.1095], ["Si", 0.5, 0.6667, 0.1095], ["Si", 0.5, 0.1667, 0.1095], ["Si", 0.6667, 0.5, 0.1095], ["Si", 0.8333, 0.8333, 0.1095], ["Si", 0.6667, 1.0, 0.1095], ["Si", 0.8333, 0.3333, 0.1095], ["Si", 0.0, 0.6667, 0.1095], ["Si", 0.0, 0.1667, 0.1095], ["C", 0.1667, 0.6667, 0.1232], ["C", 0.3333, 0.0, 0.1232], ["C", 0.1667, 0.1667, 0.1232], ["C", 0.3333, 0.5, 0.1232], ["C", 0.5, 0.8333, 0.1232], ["C", 0.5, 0.3333, 0.1232], ["C", 0.6667, 0.6667, 0.1232], ["C", 0.8333, 0.0, 0.1232], ["C", 0.6667, 0.1667, 0.1232], ["C", 0.8333, 0.5, 0.1232], ["C", 0.0, 0.8333, 0.1232], ["C", 0.0, 0.3333, 0.1232], ["Si", 0.1667, 0.6667, 0.1643], ["Si", 0.3333, 0.0, 0.1643], ["Si", 0.1667, 0.1667, 0.1643], ["Si", 0.3333, 0.5, 0.1643], ["Si", 0.5, 0.8333, 0.1643], ["Si", 0.5, 0.3333, 0.1643], ["Si", 0.6667, 0.6667, 0.1643], ["Si", 0.8333, 0.0, 0.1643], ["Si", 0.6667, 0.1667, 0.1643], ["Si", 0.8333, 0.5, 0.1643], ["Si", 0.0, 0.8333, 0.1643], ["Si", 0.0, 0.3333, 0.1643], ["C", 1.0, 0.5, 0.1778], ["C", 0.1667, 0.8333, 0.1778], ["C", 0.0, 0.0, 0.1778], ["C", 0.1667, 0.3333, 0.1778], ["C", 0.3333, 0.6667, 0.1778], ["C", 0.3333, 0.1667, 0.1778], ["C", 0.5, 0.5, 0.1778], ["C", 0.6667, 0.8333, 0.1778], ["C", 0.5, 1.0, 0.1778], ["C", 0.6667, 0.3333, 0.1778], ["C", 0.8333, 0.6667, 0.1778], ["C", 0.8333, 0.1667, 0.1778], ["Si", 1.0, 0.5, 0.219], ["Si", 0.1667, 0.8333, 0.219], ["Si", 0.0, 0.0, 0.219], ["Si", 0.1667, 0.3333, 0.219], ["Si", 0.3333, 0.6667, 0.219], ["Si", 0.3333, 0.1667, 0.219], ["Si", 0.5, 0.5, 0.219], ["Si", 0.6667, 0.8333, 0.219], ["Si", 0.5, 1.0, 0.219], ["Si", 0.6667, 0.3333, 0.219], ["Si", 0.8333, 0.6667, 0.219], ["Si", 0.8333, 0.1667, 0.219], ["C", 0.1667, 0.6667, 0.2327], ["C", 0.3333, 0.0, 0.2327], ["C", 0.1667, 0.1667, 0.2327], ["C", 0.3333, 0.5, 0.2327], ["C", 0.5, 0.8333, 0.2327], ["C", 0.5, 0.3333, 0.2327], ["C", 0.6667, 0.6667, 0.2327], ["C", 0.8333, 0.0, 0.2327], ["C", 0.6667, 0.1667, 0.2327], ["C", 0.8333, 0.5, 0.2327], ["C", 0.0, 0.8333, 0.2327], ["C", 0.0, 0.3333, 0.2327], ["H", 0.1667, 0.6667, 0.256], ["H", 0.3333, 0.0, 0.256], ["H", 0.1667, 0.1667, 0.256], ["H", 0.3333, 0.5, 0.256], ["H", 0.5, 0.8333, 0.256], ["H", 0.5, 0.3333, 0.256], ["H", 0.6667, 0.6667, 0.256], ["H", 0.8333, 0.0, 0.256], ["H", 0.6667, 0.1667, 0.256], ["H", 0.8333, 0.5, 0.256], ["H", 0.0, 0.8333, 0.256], ["H", 0.0, 0.3333, 0.256], ["Si", 0.8234, 0.6538, 0.8267], ["O", 0.4324, 0.9563, 0.8034], ["O", 0.1676, 0.6901, 0.8697], ["O", 0.5144, 0.5119, 0.6309], ["Hf", 0.023, 0.9576, 0.7876], ["Si", 0.9779, 0.0749, 0.7208], ["N", 0.1587, 0.9065, 0.758], ["O", 0.6698, 0.3388, 0.9662], ["Si", 0.5198, 0.5786, 0.7023], ["O", 0.3182, 0.1847, 0.6333], ["O", 0.8565, 0.7865, 0.9151], ["O", 0.9868, 0.2402, 0.7975], ["O", 0.2676, 0.4092, 0.6965], ["O", 0.8309, 0.536, 0.6851], ["Hf", 0.8131, 0.81, 0.8759], ["O", 0.5039, 0.26, 0.8035], ["O", 0.6587, 0.2771, 0.7038], ["O", 0.4879, 0.4162, 0.6845], ["O", 0.0012, 0.0381, 0.631], ["Hf", 0.0408, 0.8339, 0.9347], ["O", 0.9818, 0.4836, 0.9647], ["O", 0.1601, 0.8251, 0.9663], ["N", 0.0425, 0.478, 0.6909], ["N", 0.9123, 0.6805, 0.8593], ["Si", 0.5273, 0.8759, 0.8121], ["O", 0.6955, 0.4193, 0.9081], ["O", 0.6782, 0.6666, 0.6844], ["Hf", 0.2807, 0.25, 0.672], ["O", 0.8509, 0.9658, 0.6999], ["Hf", 0.6698, 0.0379, 0.9382], ["Si", 0.9981, 0.609, 0.8786], ["O", 0.1897, 0.665, 0.8079], ["O", 0.3863, 0.1572, 0.6909], ["O", 0.4359, 0.8646, 0.9045], ["O", 0.5217, 0.5103, 0.7337], ["O", 0.994, 0.6382, 0.9139], ["Hf", 0.5239, 0.3226, 0.7269], ["O", 0.1615, 0.3164, 0.9658], ["O", 0.7465, 0.492, 0.8137], ["O", 0.186, 0.9463, 0.8159], ["O", 0.6689, 0.049, 0.6771], ["O", 0.5042, 0.1389, 0.9106], ["Si", 0.9925, 0.1197, 0.8507], ["Hf", 0.6703, 0.5099, 0.6553], ["Hf", 0.2955, 0.364, 0.8819], ["O", 0.0448, 0.0265, 0.9608], ["O", 0.4644, 0.7356, 0.7904], ["Hf", 0.0845, 0.7009, 0.7714], ["O", 0.3623, 0.0048, 0.865], ["O", 0.6741, 0.3679, 0.7583], ["O", 0.3739, 0.9219, 0.6788], ["O", 0.0036, 0.2452, 0.724], ["O", 0.948, 0.0084, 0.7533], ["O", 0.4553, 0.3284, 0.8781], ["Hf", 0.5596, 0.141, 0.6679], ["O", 0.9503, 0.0257, 0.8794], ["Si", 0.1584, 0.2924, 0.8068], ["Si", 0.4668, 0.7614, 0.8797], ["Si", 0.5742, 0.286, 0.8898], ["O", 0.2196, 0.9445, 0.9128], ["Si", 0.3726, 0.9822, 0.899], ["O", 0.2228, 0.6323, 0.7568], ["O", 0.8612, 0.1809, 0.8473], ["O", 0.0086, 0.5058, 0.6304], ["O", 0.6764, 0.8446, 0.6331], ["O", 0.5141, 0.017, 0.9641], ["O", 0.3949, 0.1378, 0.7459], ["O", 0.9298, 0.7405, 0.7979], ["O", 0.3483, 0.7128, 0.6334], ["Si", 0.8123, 0.2641, 0.8746], ["Hf", 0.3458, 0.0792, 0.788], ["O", 0.6631, 0.2558, 0.8638], ["Si", 0.0026, 0.1868, 0.6402], ["Hf", 0.8251, 0.4908, 0.9426], ["Si", 0.3339, 0.8523, 0.6463], ["O", 0.8232, 0.1626, 0.9645], ["O", 0.8488, 0.6581, 0.6327], ["Hf", 0.6706, 0.8636, 0.6767], ["O", 0.8542, 0.6682, 0.9645], ["N", 0.1567, 0.274, 0.8455], ["Hf", 0.0224, 0.6369, 0.6633], ["O", 0.6989, 0.9964, 0.8062], ["O", 0.2603, 0.4583, 0.7966], ["O", 0.9399, 0.4319, 0.8756], ["N", 0.1713, 0.8216, 0.6346], ["O", 0.5084, 0.5221, 0.9625], ["N", 0.4604, 0.8114, 0.8458], ["N", 0.6457, 0.3159, 0.637], ["Si", 0.6702, 0.3507, 0.7937], ["O", 0.9488, 0.0081, 0.824], ["O", 0.0476, 0.2192, 0.6736], ["Si", 0.0979, 0.3614, 0.6974], ["Si", 0.1852, 0.1937, 0.9501], ["O", 0.1559, 0.3248, 0.6285], ["Hf", 0.5003, 0.6718, 0.9393], ["Si", 0.291, 0.619, 0.787], ["O", 0.1365, 0.0932, 0.7075], ["Si", 0.8223, 0.1661, 0.8103], ["O", 0.8573, 0.1815, 0.6295], ["O", 0.4793, 0.9954, 0.6302], ["O", 0.9347, 0.5709, 0.7461], ["O", 0.3458, 0.6643, 0.9632], ["O", 0.7857, 0.1688, 0.9031], ["O", 0.7187, 0.7164, 0.8362], ["Hf", 0.8676, 0.4286, 0.7159], ["O", 0.3746, 0.5836, 0.8914], ["O", 0.4875, 0.7106, 0.698], ["N", 0.6558, 0.8508, 0.9586], ["O", 0.6216, 0.7915, 0.8941], ["Hf", 0.2654, 0.8367, 0.8388], ["O", 0.7586, 0.2656, 0.8009], ["O", 0.3221, 0.1864, 0.9641], ["Hf", 0.2292, 0.9644, 0.7141], ["O", 0.2004, 0.1794, 0.7909], ["O", 0.0941, 0.7896, 0.695], ["O", 0.2042, 0.2401, 0.916]]}, "structure_after_r2scan": {"lattice_angstrom": [[9.228, 5.328, 0.0], [-9.228, 5.328, 0.0], [0.0, 0.0, 45.987]], "sites_fractional": [["Si", 0.9999, 0.4984, 0.5955], ["Si", 0.1632, 0.8294, 0.5975], ["Si", 0.9984, 0.0021, 0.5952], ["Si", 0.1667, 0.3343, 0.5933], ["Si", 0.3328, 0.6717, 0.597], ["Si", 0.3294, 0.168, 0.5967], ["Si", 0.5008, 0.5009, 0.5956], ["Si", 0.6665, 0.8332, 0.5984], ["Si", 0.496, 0.9987, 0.594], ["Si", 0.6602, 0.3271, 0.5996], ["Si", 0.8339, 0.6629, 0.5967], ["Si", 0.8322, 0.167, 0.5939], ["C", 0.166, 0.6663, 0.582], ["C", 0.329, 0.9999, 0.5827], ["C", 0.1656, 0.1663, 0.5812], ["C", 0.3338, 0.5039, 0.5834], ["C", 0.5008, 0.8335, 0.5827], ["C", 0.4979, 0.3318, 0.5829], ["C", 0.669, 0.6684, 0.5832], ["C", 0.8305, 0.9983, 0.5821], ["C", 0.6643, 0.1656, 0.5831], ["C", 0.8296, 0.4952, 0.5832], ["C", 0.9985, 0.8333, 0.584], ["C", 0.9991, 0.3331, 0.5809], ["Si", 0.1668, 0.6668, 0.5414], ["Si", 0.3318, 0.9998, 0.5415], ["Si", 0.1667, 0.1663, 0.5407], ["Si", 0.3334, 0.5013, 0.5414], ["Si", 0.5004, 0.8329, 0.5415], ["Si", 0.5, 0.3328, 0.5418], ["Si", 0.6677, 0.6674, 0.5418], ["Si", 0.8322, 0.9989, 0.5412], ["Si", 0.6662, 0.1671, 0.5414], ["Si", 0.8317, 0.4985, 0.5419], ["Si", 0.9998, 0.8331, 0.5418], ["Si", 0.9998, 0.3335, 0.5405], ["C", 0.1667, 0.5, 0.5276], ["C", 0.3333, 0.8333, 0.5276], ["C", 0.1667, 1.0, 0.5276], ["C", 0.3333, 0.3333, 0.5276], ["C", 0.5, 0.6667, 0.5276], ["C", 0.5, 0.1667, 0.5276], ["C", 0.6667, 0.5, 0.5276], ["C", 0.8333, 0.8333, 0.5276], ["C", 0.6667, 1.0, 0.5276], ["C", 0.8333, 0.3333, 0.5276], ["C", 0.0, 0.6667, 0.5276], ["C", 0.0, 0.1667, 0.5276], ["Si", 0.1667, 0.5, 0.4864], ["Si", 0.3333, 0.8333, 0.4864], ["Si", 0.1667, 1.0, 0.4864], ["Si", 0.3333, 0.3333, 0.4864], ["Si", 0.5, 0.6667, 0.4864], ["Si", 0.5, 0.1667, 0.4864], ["Si", 0.6667, 0.5, 0.4864], ["Si", 0.8333, 0.8333, 0.4864], ["Si", 0.6667, 1.0, 0.4864], ["Si", 0.8333, 0.3333, 0.4864], ["Si", 0.0, 0.6667, 0.4864], ["Si", 0.0, 0.1667, 0.4864], ["C", 0.1667, 0.6667, 0.4727], ["C", 0.3333, 0.0, 0.4727], ["C", 0.1667, 0.1667, 0.4727], ["C", 0.3333, 0.5, 0.4727], ["C", 0.5, 0.8333, 0.4727], ["C", 0.5, 0.3333, 0.4727], ["C", 0.6667, 0.6667, 0.4727], ["C", 0.8333, 0.0, 0.4727], ["C", 0.6667, 0.1667, 0.4727], ["C", 0.8333, 0.5, 0.4727], ["C", 0.0, 0.8333, 0.4727], ["C", 0.0, 0.3333, 0.4727], ["Si", 0.1667, 0.6667, 0.4316], ["Si", 0.3333, 0.0, 0.4316], ["Si", 0.1667, 0.1667, 0.4316], ["Si", 0.3333, 0.5, 0.4316], ["Si", 0.5, 0.8333, 0.4316], ["Si", 0.5, 0.3333, 0.4316], ["Si", 0.6667, 0.6667, 0.4316], ["Si", 0.8333, 0.0, 0.4316], ["Si", 0.6667, 0.1667, 0.4316], ["Si", 0.8333, 0.5, 0.4316], ["Si", 0.0, 0.8333, 0.4316], ["Si", 0.0, 0.3333, 0.4316], ["C", 1.0, 0.5, 0.4181], ["C", 0.1667, 0.8333, 0.4181], ["C", 0.0, 0.0, 0.4181], ["C", 0.1667, 0.3333, 0.4181], ["C", 0.3333, 0.6667, 0.4181], ["C", 0.3333, 0.1667, 0.4181], ["C", 0.5, 0.5, 0.4181], ["C", 0.6667, 0.8333, 0.4181], ["C", 0.5, 1.0, 0.4181], ["C", 0.6667, 0.3333, 0.4181], ["C", 0.8333, 0.6667, 0.4181], ["C", 0.8333, 0.1667, 0.4181], ["Si", 1.0, 0.5, 0.3769], ["Si", 0.1667, 0.8333, 0.3769], ["Si", 0.0, 0.0, 0.3769], ["Si", 0.1667, 0.3333, 0.3769], ["Si", 0.3333, 0.6667, 0.3769], ["Si", 0.3333, 0.1667, 0.3769], ["Si", 0.5, 0.5, 0.3769], ["Si", 0.6667, 0.8333, 0.3769], ["Si", 0.5, 1.0, 0.3769], ["Si", 0.6667, 0.3333, 0.3769], ["Si", 0.8333, 0.6667, 0.3769], ["Si", 0.8333, 0.1667, 0.3769], ["C", 0.1667, 0.6667, 0.3632], ["C", 0.3333, 0.0, 0.3632], ["C", 0.1667, 0.1667, 0.3632], ["C", 0.3333, 0.5, 0.3632], ["C", 0.5, 0.8333, 0.3632], ["C", 0.5, 0.3333, 0.3632], ["C", 0.6667, 0.6667, 0.3632], ["C", 0.8333, 0.0, 0.3632], ["C", 0.6667, 0.1667, 0.3632], ["C", 0.8333, 0.5, 0.3632], ["C", 0.0, 0.8333, 0.3632], ["C", 0.0, 0.3333, 0.3632], ["H", 0.1667, 0.6667, 0.3399], ["H", 0.3333, 0.0, 0.3399], ["H", 0.1667, 0.1667, 0.3399], ["H", 0.3333, 0.5, 0.3399], ["H", 0.5, 0.8333, 0.3399], ["H", 0.5, 0.3333, 0.3399], ["H", 0.6667, 0.6667, 0.3399], ["H", 0.8333, 0.0, 0.3399], ["H", 0.6667, 0.1667, 0.3399], ["H", 0.8333, 0.5, 0.3399], ["H", 0.0, 0.8333, 0.3399], ["H", 0.0, 0.3333, 0.3399], ["Si", 0.9984, 0.497, 1.0], ["Si", 0.1678, 0.831, 0.0008], ["Si", 0.0062, 0.0028, 0.9994], ["Si", 0.1662, 0.3327, 0.0013], ["Si", 0.3344, 0.6664, 0.9992], ["Si", 0.3345, 0.1693, 0.0001], ["Si", 0.5022, 0.5021, 0.999], ["Si", 0.6664, 0.8371, 0.997], ["Si", 0.5012, 0.002, 0.9997], ["Si", 0.6665, 0.3322, 0.0013], ["Si", 0.8367, 0.6667, 0.0006], ["Si", 0.8334, 0.168, 0.0001], ["C", 0.1674, 0.664, 0.0133], ["C", 0.3344, 0.0017, 0.0129], ["C", 0.1677, 0.1666, 0.0144], ["C", 0.3345, 0.4999, 0.0131], ["C", 0.5004, 0.8341, 0.013], ["C", 0.5002, 0.3351, 0.0133], ["C", 0.669, 0.6699, 0.012], ["C", 0.8363, 0.0003, 0.0117], ["C", 0.6674, 0.1665, 0.0143], ["C", 0.8339, 0.5004, 0.0146], ["C", 0.0015, 0.8354, 0.0134], ["C", 0.0002, 0.3325, 0.0138], ["Si", 0.167, 0.6658, 0.0545], ["Si", 0.3338, 0.0005, 0.0544], ["Si", 0.1664, 0.1661, 0.0551], ["Si", 0.3337, 0.5001, 0.0545], ["Si", 0.5002, 0.8333, 0.0541], ["Si", 0.4997, 0.3338, 0.0546], ["Si", 0.6669, 0.6675, 0.054], ["Si", 0.8337, 0.9994, 0.054], ["Si", 0.6668, 0.1665, 0.0549], ["Si", 0.8335, 0.5001, 0.055], ["Si", 0.9999, 0.834, 0.0547], ["Si", 0.9997, 0.3331, 0.0548], ["C", 0.1667, 0.5, 0.0683], ["C", 0.3333, 0.8333, 0.0683], ["C", 0.1667, 1.0, 0.0683], ["C", 0.3333, 0.3333, 0.0683], ["C", 0.5, 0.6667, 0.0683], ["C", 0.5, 0.1667, 0.0683], ["C", 0.6667, 0.5, 0.0683], ["C", 0.8333, 0.8333, 0.0683], ["C", 0.6667, 1.0, 0.0683], ["C", 0.8333, 0.3333, 0.0683], ["C", 0.0, 0.6667, 0.0683], ["C", 0.0, 0.1667, 0.0683], ["Si", 0.1667, 0.5, 0.1095], ["Si", 0.3333, 0.8333, 0.1095], ["Si", 0.1667, 1.0, 0.1095], ["Si", 0.3333, 0.3333, 0.1095], ["Si", 0.5, 0.6667, 0.1095], ["Si", 0.5, 0.1667, 0.1095], ["Si", 0.6667, 0.5, 0.1095], ["Si", 0.8333, 0.8333, 0.1095], ["Si", 0.6667, 1.0, 0.1095], ["Si", 0.8333, 0.3333, 0.1095], ["Si", 0.0, 0.6667, 0.1095], ["Si", 0.0, 0.1667, 0.1095], ["C", 0.1667, 0.6667, 0.1232], ["C", 0.3333, 0.0, 0.1232], ["C", 0.1667, 0.1667, 0.1232], ["C", 0.3333, 0.5, 0.1232], ["C", 0.5, 0.8333, 0.1232], ["C", 0.5, 0.3333, 0.1232], ["C", 0.6667, 0.6667, 0.1232], ["C", 0.8333, 0.0, 0.1232], ["C", 0.6667, 0.1667, 0.1232], ["C", 0.8333, 0.5, 0.1232], ["C", 0.0, 0.8333, 0.1232], ["C", 0.0, 0.3333, 0.1232], ["Si", 0.1667, 0.6667, 0.1643], ["Si", 0.3333, 0.0, 0.1643], ["Si", 0.1667, 0.1667, 0.1643], ["Si", 0.3333, 0.5, 0.1643], ["Si", 0.5, 0.8333, 0.1643], ["Si", 0.5, 0.3333, 0.1643], ["Si", 0.6667, 0.6667, 0.1643], ["Si", 0.8333, 0.0, 0.1643], ["Si", 0.6667, 0.1667, 0.1643], ["Si", 0.8333, 0.5, 0.1643], ["Si", 0.0, 0.8333, 0.1643], ["Si", 0.0, 0.3333, 0.1643], ["C", 1.0, 0.5, 0.1778], ["C", 0.1667, 0.8333, 0.1778], ["C", 0.0, 0.0, 0.1778], ["C", 0.1667, 0.3333, 0.1778], ["C", 0.3333, 0.6667, 0.1778], ["C", 0.3333, 0.1667, 0.1778], ["C", 0.5, 0.5, 0.1778], ["C", 0.6667, 0.8333, 0.1778], ["C", 0.5, 1.0, 0.1778], ["C", 0.6667, 0.3333, 0.1778], ["C", 0.8333, 0.6667, 0.1778], ["C", 0.8333, 0.1667, 0.1778], ["Si", 1.0, 0.5, 0.219], ["Si", 0.1667, 0.8333, 0.219], ["Si", 0.0, 0.0, 0.219], ["Si", 0.1667, 0.3333, 0.219], ["Si", 0.3333, 0.6667, 0.219], ["Si", 0.3333, 0.1667, 0.219], ["Si", 0.5, 0.5, 0.219], ["Si", 0.6667, 0.8333, 0.219], ["Si", 0.5, 1.0, 0.219], ["Si", 0.6667, 0.3333, 0.219], ["Si", 0.8333, 0.6667, 0.219], ["Si", 0.8333, 0.1667, 0.219], ["C", 0.1667, 0.6667, 0.2327], ["C", 0.3333, 0.0, 0.2327], ["C", 0.1667, 0.1667, 0.2327], ["C", 0.3333, 0.5, 0.2327], ["C", 0.5, 0.8333, 0.2327], ["C", 0.5, 0.3333, 0.2327], ["C", 0.6667, 0.6667, 0.2327], ["C", 0.8333, 0.0, 0.2327], ["C", 0.6667, 0.1667, 0.2327], ["C", 0.8333, 0.5, 0.2327], ["C", 0.0, 0.8333, 0.2327], ["C", 0.0, 0.3333, 0.2327], ["H", 0.1667, 0.6667, 0.256], ["H", 0.3333, 0.0, 0.256], ["H", 0.1667, 0.1667, 0.256], ["H", 0.3333, 0.5, 0.256], ["H", 0.5, 0.8333, 0.256], ["H", 0.5, 0.3333, 0.256], ["H", 0.6667, 0.6667, 0.256], ["H", 0.8333, 0.0, 0.256], ["H", 0.6667, 0.1667, 0.256], ["H", 0.8333, 0.5, 0.256], ["H", 0.0, 0.8333, 0.256], ["H", 0.0, 0.3333, 0.256], ["Si", 0.8167, 0.6282, 0.8269], ["O", 0.4285, 0.9284, 0.8021], ["O", 0.1662, 0.6732, 0.8702], ["O", 0.5107, 0.507, 0.6305], ["Hf", 0.0159, 0.93, 0.7881], ["Si", 0.97, 0.0461, 0.7208], ["N", 0.1546, 0.8837, 0.7582], ["O", 0.6673, 0.3355, 0.9662], ["Si", 0.4651, 0.5421, 0.7011], ["O", 0.3143, 0.1715, 0.6326], ["O", 0.8547, 0.7668, 0.9135], ["O", 0.9844, 0.2115, 0.7978], ["O", 0.2614, 0.4027, 0.6945], ["O", 0.8253, 0.544, 0.686], ["Hf", 0.8125, 0.7953, 0.8746], ["O", 0.5008, 0.231, 0.802], ["O", 0.6495, 0.2732, 0.7026], ["O", 0.4661, 0.3862, 0.6828], ["O", 0.9986, 0.0311, 0.6311], ["Hf", 0.0399, 0.8238, 0.9339], ["O", 0.9788, 0.4802, 0.9649], ["O", 0.1581, 0.8219, 0.9661], ["N", 0.0146, 0.4445, 0.6923], ["N", 0.9086, 0.6596, 0.8591], ["Si", 0.5271, 0.8538, 0.8119], ["O", 0.6936, 0.4044, 0.9077], ["O", 0.6367, 0.6359, 0.6854], ["Hf", 0.2663, 0.2225, 0.6707], ["O", 0.8339, 0.9407, 0.7009], ["Hf", 0.669, 0.033, 0.9388], ["Si", 0.9961, 0.5919, 0.8788], ["O", 0.1929, 0.6371, 0.8092], ["O", 0.3743, 0.1341, 0.6905], ["O", 0.4341, 0.8481, 0.9042], ["O", 0.4773, 0.4734, 0.7324], ["O", 0.9946, 0.625, 0.914], ["Hf", 0.5045, 0.3009, 0.7262], ["O", 0.1603, 0.3118, 0.9656], ["O", 0.737, 0.466, 0.8139], ["O", 0.1802, 0.9126, 0.815], ["O", 0.6587, 0.0333, 0.6782], ["O", 0.5028, 0.1232, 0.91], ["Si", 0.9875, 0.0998, 0.8514], ["Hf", 0.6569, 0.4995, 0.6561], ["Hf", 0.2927, 0.3484, 0.8818], ["O", 0.0425, 0.0216, 0.9608], ["O", 0.467, 0.7091, 0.7916], ["Hf", 0.0903, 0.6803, 0.773], ["O", 0.362, 0.9868, 0.8641], ["O", 0.663, 0.3585, 0.757], ["O", 0.3697, 0.9063, 0.6789], ["O", 0.0121, 0.2195, 0.7253], ["O", 0.9432, 0.9788, 0.7534], ["O", 0.4516, 0.3119, 0.8781], ["Hf", 0.556, 0.131, 0.6677], ["O", 0.9434, 0.0135, 0.8811], ["Si", 0.1564, 0.2669, 0.8072], ["Si", 0.4671, 0.7447, 0.8797], ["Si", 0.5728, 0.2715, 0.8894], ["O", 0.2185, 0.9303, 0.9118], ["Si", 0.3714, 0.9661, 0.8982], ["O", 0.2301, 0.6155, 0.7575], ["O", 0.8571, 0.1652, 0.8466], ["O", 0.0073, 0.4984, 0.6305], ["O", 0.6689, 0.8356, 0.634], ["O", 0.5132, 0.0129, 0.9643], ["O", 0.3927, 0.1098, 0.7451], ["O", 0.9231, 0.7152, 0.7985], ["O", 0.3428, 0.7051, 0.6331], ["Si", 0.8091, 0.2484, 0.874], ["Hf", 0.3404, 0.0503, 0.7871], ["O", 0.6605, 0.2413, 0.8632], ["Si", 0.9961, 0.1773, 0.6407], ["Hf", 0.8225, 0.4853, 0.9426], ["Si", 0.3285, 0.8428, 0.6462], ["O", 0.8215, 0.1596, 0.9645], ["O", 0.8407, 0.6484, 0.6332], ["Hf", 0.6493, 0.8412, 0.6781], ["O", 0.8532, 0.6638, 0.9644], ["N", 0.1527, 0.2525, 0.8458], ["Hf", 0.0097, 0.6291, 0.6615], ["O", 0.6975, 0.9779, 0.806], ["O", 0.2603, 0.4312, 0.7963], ["O", 0.939, 0.4151, 0.8754], ["N", 0.1659, 0.8159, 0.635], ["O", 0.5082, 0.5196, 0.9628], ["N", 0.4627, 0.796, 0.846], ["N", 0.6421, 0.3097, 0.6373], ["Si", 0.6659, 0.3314, 0.792], ["O", 0.9445, 0.9775, 0.8267], ["O", 0.0402, 0.2014, 0.6743], ["Si", 0.0851, 0.3404, 0.6986], ["Si", 0.1826, 0.1875, 0.9504], ["O", 0.15, 0.3155, 0.6292], ["Hf", 0.4985, 0.6663, 0.9394], ["Si", 0.2937, 0.5941, 0.7875], ["O", 0.1224, 0.058, 0.7061], ["Si", 0.8192, 0.1483, 0.8093], ["O", 0.8524, 0.1747, 0.63], ["O", 0.4726, 0.9877, 0.6302], ["O", 0.9355, 0.5384, 0.7513], ["O", 0.3456, 0.6602, 0.9634], ["O", 0.7822, 0.1535, 0.9025], ["O", 0.7108, 0.6899, 0.8365], ["Hf", 0.8525, 0.4292, 0.716], ["O", 0.3722, 0.567, 0.8913], ["O", 0.4571, 0.6917, 0.6982], ["N", 0.6543, 0.8453, 0.9587], ["O", 0.621, 0.7745, 0.894], ["Hf", 0.2653, 0.8143, 0.8389], ["O", 0.7599, 0.2486, 0.7976], ["O", 0.3206, 0.1825, 0.9642], ["Hf", 0.2264, 0.94, 0.7139], ["O", 0.1958, 0.1505, 0.7923], ["O", 0.0972, 0.7576, 0.6966], ["O", 0.2024, 0.2289, 0.916]]}, "definitions": "The barrier for holes is the channel's valence edge less the insulator's, and that for electrons is the insulator's conduction edge less the channel's. By our own rule, the glass's valence edge passes over one filled level for every 20 anions, which in oxides usually puts it 0.2 to 0.7 eV under the highest, and with nitrogen can put it further. Its conduction edge passes over up to as many empty levels that are spread over fewer than ten atoms.", "run_times": ["r²SCAN and HSE06 on the channel's crystal (8 atoms): 8 s on 16 vCPUs (Intel Xeon).", "melt, quench and vibrations of the glass with PET-MAD, 6 runs (110 atoms): 925 to 1,493 s each on 4 vCPUs (Intel Xeon).", "r²SCAN relaxation of the glass in the DFT code, 6 runs (110 atoms): 160 to 501 s each on 16 vCPUs (AMD EPYC).", "levels of the glass in the DFT code, once with HSE06 and twice with dielectric-dependent PBE0, 6 runs (110 atoms): 530 to 707 s each on 16 vCPUs (AMD EPYC, Intel Xeon).", "melt and quench of the insulator on the channel with PET-MAD, 10 runs (284 atoms): 623 to 2,651 s each on 16 vCPUs (AMD EPYC, Intel Xeon).", "r²SCAN relaxation of the stack in the DFT code, 10 runs (380 atoms): 234 to 429 s each on 16 vCPUs (AMD EPYC, Intel Xeon)."]}